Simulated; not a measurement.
{"formula": "Ca2FeRuB2", "space_group": "P-4m2", "property": "Bader charges", "method": {"name": "r²SCAN+rVV10, with Bader's analysis of the density", "program": "our DFT code", "known_error": "In our tests on over 100 crystals, our DFT code's and VASP's mean charges of an element differed by 0.01 e in the median, and by about 0.3 e at most, in perchlorates, where our DFT code's match a calculation with all the electrons."}, "notes": ["A Bader charge is not an oxidation state: in a salt it's usually smaller, and in an alloy it also counts how the atoms share the space.", "Our own script averages the atoms' charges, and gives any maximum of the density on a bond between two like atoms of a non-metal or metalloid to those atoms.", "Electrons between the atoms, as in an electride, count as an atom's unless the density has a maximum there.", "The remaining notes are on the crystal's structure and ground state.", "r²SCAN puts the magnetic metals Cr, Fe and Co too low in energy beside many of their compounds, so one that has been made can seem unstable, most of all where that element is among its competing phases.", "r²SCAN+rVV10 can give a metal moments that are too large, or that the real one lacks, and can choose the wrong order."], "structure": {"cell": {"a": 3.715, "c": 8.16}, "sites": [["Ca", "2g", 0, 0.5, 0.3001], ["Fe", "1a", 0, 0, 0], ["Ru", "1b", 0.5, 0.5, 0], ["B", "2g", 0, 0.5, 0.8871]], "relaxed_in": "r²SCAN+rVV10", "starting_structure": "a calculated one, made by putting other elements into a structure from the Materials Project or the Crystallography Open Database and relaxing it with the learned potential PET-OMat"}, "values": {"mean_charges_e": {"Ca": 1.18, "Fe": 0.28, "Ru": -0.51, "B": -0.87}, "mean_basin_volumes_Å3": {"Ca": 20.3, "Fe": 11.9, "Ru": 17.5, "B": 17.1}, "electrons_outside_the_atoms_per_formula_unit": 0.4}, "ground_state": {"method": "r²SCAN+rVV10", "program": "our DFT code", "energy_above_hull_meV_per_atom": 55, "magnetic_order": "ferromagnetic"}, "notes_on_the_results": {"notes": ["The density has maxima away from the nuclei, whose 0.40 electrons per formula unit belong to no atom.", "The basins leave out 8% of the cell, where the density is under 0.001 electrons per bohr³ or belongs to no atom."]}, "run_times": {"this_property": ["Our DFT code, r²SCAN+rVV10 single point with Bader charges (6 atoms, 784 k-points, spin-polarised): 3.0 min on 4 vCPUs (Intel Xeon)."]}}